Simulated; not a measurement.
{"formula": "Ti5S8", "space_group": "Pm", "property": "orbital make-up of the electronic states", "method": {"name": "r²SCAN+rVV10, with Löwdin's projections of the states", "program": "our DFT code", "known_error": "In our tests on 61 crystals, our DFT code and VASP agreed within 0.05 eV on a centre and 1 point on a share nine times in ten, but another choice of orbitals often changes a share by 10 to 60% of itself, and typically moves a centre by 0.1 eV, or by 0.3 for an early metal's d and 0.7 for a metal's p."}, "notes": ["Our DFT code projects the states on free atoms' orbitals, made orthogonal by Löwdin's method, and our own script averages over energy, so counts and shares are approximate.", "A shell's centre is the mean energy of the middle 80% of its filled states, over all its element's atoms, and its marks are the means around their 10% and 90% points. Its count includes its share of the bonds, so a formally empty shell has one too.", "Energies are from the Fermi level, and states are counted down to −17 eV. A shell may have gaps between its marks, so its centre is a mean and needn't be a level. Weight in a distant band can pull a mark far out, and the centre too.", "Densities of states are of both spins, and are converged to about 5%, except beside narrow peaks and in dips. Those at the Fermi level are averaged over about 0.1 eV, so beside a steep edge they take in its tail.", "The rest of the states lies in shells that aren't named, such as most elements' outer s, or in no orbital, as between the atoms. Most metals' empty p shells aren't projected on, so their neighbours' counts and shares take in part of that weight.", "The remaining notes are on the crystal's structure and ground state.", "Without a U, r²SCAN+rVV10 can turn an insulating sulfide or selenide with moments into a metal, as r²SCAN did GaV₄S₈ in our tests, though most such metals had no gap in HSE06 either."], "caution": "The crystal's structure or ground state is in some doubt; see the notes after the results.", "values": {"filled_shells": {"Ti 3d": {"electrons_per_atom": 2.8, "centre_eV": -3.34, "lower_mark_eV": null, "upper_mark_eV": -0.3}, "S 3p": {"electrons_per_atom": 4.6, "centre_eV": -4.0, "lower_mark_eV": -6.1, "upper_mark_eV": -2.2}}, "states_at_the_fermi_level_per_eV_per_atom": 0.47, "mean_states_per_eV_per_atom_in_ranges_from_the_fermi_level": {"−1.5 to 0 eV": 0.23, "−0.3 to 0 eV": 0.51, "0 to 0.3 eV": 0.73, "0 to 1.5 eV": 0.95}, "shares_at_the_fermi_level_percent": {"Ti 3d": 80, "S 3p": 15, "the rest": 5}, "states_at_the_fermi_level_per_eV_per_atom_of_its_element": {"Ti 3d": 0.97, "S 3p": 0.11}}, "structure": {"cell": {"a": 5.927, "b": 3.416, "c": 34.796, "beta": 90.09}, "sites": [["Ti", "1a", 0, 0, 0], ["Ti", "1a", 0.026, 0, 0.4977], ["Ti", "1a", 0.0254, 0, 0.5868], ["Ti", "1a", 0.3386, 0, 0.1638], ["Ti", "1a", 0.3443, 0, 0.8309], ["Ti", "1a", 0.3437, 0, 0.9198], ["Ti", "1a", 0.6826, 0, 0.6668], ["Ti", "1a", 0.6853, 0, 0.333], ["Ti", "1a", 0.6832, 0, 0.2439], ["Ti", "1b", 0.1827, 0.5, 0.6642], ["Ti", "1b", 0.1998, 0.5, 0.3323], ["Ti", "1b", 0.5009, 0.5, 0.9975], ["Ti", "1b", 0.5402, 0.5, 0.4985], ["Ti", "1b", 0.8389, 0.5, 0.1664], ["Ti", "1b", 0.8588, 0.5, 0.8315], ["S", "1a", 0.0204, 0, 0.7048], ["S", "1a", 0.0267, 0, 0.371], ["S", "1a", 0.0195, 0, 0.2074], ["S", "1a", 0.0188, 0, 0.874], ["S", "1a", 0.3383, 0, 0.038], ["S", "1a", 0.3663, 0, 0.4596], ["S", "1a", 0.3593, 0, 0.2898], ["S", "1a", 0.3626, 0, 0.6232], ["S", "1a", 0.6759, 0, 0.1258], ["S", "1a", 0.6848, 0, 0.7928], ["S", "1a", 0.6805, 0, 0.9564], ["S", "1a", 0.7006, 0, 0.5409], ["S", "1b", 0.1597, 0.5, 0.9565], ["S", "1b", 0.1723, 0.5, 0.1245], ["S", "1b", 0.1836, 0.5, 0.7907], ["S", "1b", 0.1987, 0.5, 0.5417], ["S", "1b", 0.4983, 0.5, 0.2073], ["S", "1b", 0.5168, 0.5, 0.7062], ["S", "1b", 0.5173, 0.5, 0.8748], ["S", "1b", 0.5252, 0.5, 0.3731], ["S", "1b", 0.8412, 0.5, 0.6233], ["S", "1b", 0.835, 0.5, 0.0393], ["S", "1b", 0.865, 0.5, 0.4575], ["S", "1b", 0.8574, 0.5, 0.289]], "relaxed_in": "r²SCAN+rVV10", "starting_structure": "a calculated one from the Materials Project"}, "ground_state": {"method": "r²SCAN+rVV10", "program": "our DFT code", "energy_above_hull_meV_per_atom": 41, "magnetic_order": "antiferromagnetic"}, "notes_on_the_results": {"notes": ["Part of Ti 3d lies far down, among the s bands, which pull its lower mark down to −8.3 eV, so that isn't given as a value.", "Within 1.5 eV of the Fermi level the density of states, per eV and atom and averaged over about 0.1 eV, is highest (1.49) at +1.30 eV. Within 1.5 eV of the Fermi level it is lowest (0.017) at −1.05 eV.", "The remaining notes are on the crystal's structure and ground state.", "Another structure of this formula, one from the Materials Project in space group C2/m, lies 38 meV per atom below the crystal.", "Only some starts reach its moments, and DFT often gives such a metal moments that the real one lacks, so this one's may not be real."]}, "run_times": {"this_property": ["Our DFT code, r²SCAN+rVV10 single point with density of states (78 atoms, 90 k-points, 330-point k-mesh for the density of states, spin-polarised): 93 min on 32 vCPUs (Intel Xeon)."]}}